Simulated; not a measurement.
{"formula": "Sr2Ga", "space_group": "I4/mmm", "property": "Bader charges", "method": {"name": "r²SCAN+rVV10, with Bader's analysis of the density", "program": "our DFT code", "known_error": "In our tests on over 100 crystals, our DFT code's and VASP's mean charges of an element differed by 0.01 e in the median, and by about 0.3 e at most, in perchlorates, where our DFT code's match a calculation with all the electrons."}, "notes": ["A Bader charge is not an oxidation state: in a salt it's usually smaller, and in an alloy it also counts how the atoms share the space.", "Our own script averages the atoms' charges, and gives any maximum of the density on a bond between two like atoms of a non-metal or metalloid to those atoms.", "Electrons between the atoms, as in an electride, count as an atom's unless the density has a maximum there."], "structure": {"cell": {"a": 3.926, "c": 14.3}, "sites": [["Sr", "4e", 0, 0, 0.3715], ["Ga", "2a", 0, 0, 0]], "relaxed_in": "r²SCAN+rVV10", "starting_structure": "a calculated one from the Alexandria database"}, "values": {"mean_charges_e": {"Sr": 1.06, "Ga": -2.11}, "mean_basin_volumes_Å3": {"Sr": 28.4, "Ga": 53.5}}, "ground_state": {"method": "r²SCAN+rVV10", "program": "our DFT code", "energy_above_hull_meV_per_atom": 39, "magnetic_order": "none"}, "notes_on_the_results": {"notes": ["The remaining notes are on the crystal's structure and ground state.", "Another structure of this formula, one from Alexandria in space group C2/m, lies 26 meV per atom below the crystal."]}, "run_times": {"this_property": ["Our DFT code, r²SCAN+rVV10 single point with Bader charges (3 atoms, 1,944 k-points): 21 s on 4 vCPUs (Intel Xeon)."]}}